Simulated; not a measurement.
{"formula": "Cs3In2Br9", "space_group": "P6_3/mmc", "property": "shifts of the vibrations at Γ with pressure", "method": {"name": "harmonic modes at Γ, from force constants by displacements in r²SCAN+rVV10, in cells with 2% less and more volume, with the shape and atoms relaxed", "program": "The DFT code, with our own scripts for the modes and their slopes", "known_error": "In our tests on 14 insulators without moments, half of 62 measured slopes, all under 10 cm⁻¹ per GPa, were met within 0.4, and nine in ten within 1.1."}, "notes": ["A Grüneisen parameter is −d ln ν/d ln V, and a slope is that times the frequency over the bulk modulus, both at zero pressure and 0 K.", "Under 50 cm⁻¹ neither a Grüneisen parameter nor a slope counts as a value, since a small error in the forces can change them much.", "In our tests, two codes' Grüneisen parameters differed by up to 0.15 for lines above 170 cm⁻¹, and mostly by up to 0.4 for those from 90 to 150, and none under 90 was compared. For a line near 90 cm⁻¹ that pressure softens fast, they were −5.9 and −4.4.", "Polar modes are taken at their transverse frequencies.", "The remaining notes are on the crystal's structure and ground state.", "The gap of a halide in r²SCAN+rVV10 is typically 25 to 35% too narrow, by our tests."], "caution": "Some of these results are doubtful; see the notes after them.", "values": {"highest_mode_slope_cm-1_per_GPa": 8.3, "highest_mode_gruneisen_parameter": 0.59, "least_gruneisen_parameter_of_modes_from_50_cm-1": 0.4, "modes": [{"frequency_cm-1": 19, "symmetry": "E2u", "allowed_in": "neither Raman nor infrared", "gruneisen_parameter": null, "slope_cm-1_per_GPa": null, "kinetic_energy_and_motion": "Br 55%, Cs 34%; turns In₂Br₉ groups"}, {"frequency_cm-1": 19, "symmetry": "E2g", "allowed_in": "Raman", "gruneisen_parameter": null, "slope_cm-1_per_GPa": null, "kinetic_energy_and_motion": "Br 55%, Cs 24%, In 20%; shifts In₂Br₉ groups"}, {"frequency_cm-1": 28, "symmetry": "E1g", "allowed_in": "Raman", "gruneisen_parameter": null, "slope_cm-1_per_GPa": null, "kinetic_energy_and_motion": "Br 72%, Cs 15%; turns In₂Br₉ groups"}, {"frequency_cm-1": 34, "symmetry": "B1g", "allowed_in": "neither Raman nor infrared", "gruneisen_parameter": null, "slope_cm-1_per_GPa": null, "kinetic_energy_and_motion": "Br 44%, Cs 41%, In 15%; shifts In₂Br₉ groups"}, {"frequency_cm-1": 35, "symmetry": "A2g", "allowed_in": "neither Raman nor infrared", "gruneisen_parameter": null, "slope_cm-1_per_GPa": null, "kinetic_energy_and_motion": "Br 100%; turns In₂Br₉ groups"}, {"frequency_cm-1": 41, "symmetry": "E1u", "allowed_in": "infrared", "gruneisen_parameter": null, "slope_cm-1_per_GPa": null, "kinetic_energy_and_motion": "Cs 70%, Br 28%"}, {"frequency_cm-1": 42, "symmetry": "B1u", "allowed_in": "neither Raman nor infrared", "gruneisen_parameter": null, "slope_cm-1_per_GPa": null, "kinetic_energy_and_motion": "Br 100%; turns In₂Br₉ groups"}, {"frequency_cm-1": 43, "symmetry": "A1g", "allowed_in": "Raman", "gruneisen_parameter": null, "slope_cm-1_per_GPa": null, "kinetic_energy_and_motion": "Cs 97%"}, {"frequency_cm-1": 45, "symmetry": "E2g", "allowed_in": "Raman", "gruneisen_parameter": null, "slope_cm-1_per_GPa": null, "kinetic_energy_and_motion": "Cs 88%"}, {"frequency_cm-1": 45, "symmetry": "B1g", "allowed_in": "neither Raman nor infrared", "gruneisen_parameter": null, "slope_cm-1_per_GPa": null, "kinetic_energy_and_motion": "Cs 98%"}, {"frequency_cm-1": 45, "symmetry": "B2u", "allowed_in": "neither Raman nor infrared", "gruneisen_parameter": null, "slope_cm-1_per_GPa": null, "kinetic_energy_and_motion": "Cs 84%, Br 15%"}, {"frequency_cm-1": 46, "symmetry": "B2g", "allowed_in": "neither Raman nor infrared", "gruneisen_parameter": null, "slope_cm-1_per_GPa": null, "kinetic_energy_and_motion": "Br 100%; bends In₂Br₉ groups"}, {"frequency_cm-1": 46, "symmetry": "E1g", "allowed_in": "Raman", "gruneisen_parameter": null, "slope_cm-1_per_GPa": null, "kinetic_energy_and_motion": "Cs 72%, Br 28%"}, {"frequency_cm-1": 47, "symmetry": "A2u", "allowed_in": "infrared", "gruneisen_parameter": null, "slope_cm-1_per_GPa": null, "kinetic_energy_and_motion": "Cs 94%"}, {"frequency_cm-1": 49, "symmetry": "A2u", "allowed_in": "infrared", "gruneisen_parameter": null, "slope_cm-1_per_GPa": null, "kinetic_energy_and_motion": "Cs 70%, Br 21%"}, {"frequency_cm-1": 49, "symmetry": "E2g", "allowed_in": "Raman", "gruneisen_parameter": null, "slope_cm-1_per_GPa": null, "kinetic_energy_and_motion": "Br 81%, Cs 18%; bends In₂Br₉ groups"}, {"frequency_cm-1": 49, "symmetry": "E2u", "allowed_in": "neither Raman nor infrared", "gruneisen_parameter": null, "slope_cm-1_per_GPa": null, "kinetic_energy_and_motion": "Cs 49%, In 28%, Br 22%"}, {"frequency_cm-1": 50, "symmetry": "B1g", "allowed_in": "neither Raman nor infrared", "gruneisen_parameter": null, "slope_cm-1_per_GPa": null, "kinetic_energy_and_motion": "Cs 54%, Br 23%, In 22%"}, {"frequency_cm-1": 51, "symmetry": "E1g", "allowed_in": "Raman", "gruneisen_parameter": 1.2, "slope_cm-1_per_GPa": 3.8, "kinetic_energy_and_motion": "Br 52%, In 42%"}, {"frequency_cm-1": 53, "symmetry": "A1u", "allowed_in": "neither Raman nor infrared", "gruneisen_parameter": 2.3, "slope_cm-1_per_GPa": 7.9, "kinetic_energy_and_motion": "Br 100%; bends In₂Br₉ groups"}, {"frequency_cm-1": 54, "symmetry": "E1u", "allowed_in": "infrared", "gruneisen_parameter": 2.2, "slope_cm-1_per_GPa": 7.8, "kinetic_energy_and_motion": "Cs 74%, Br 18%"}, {"frequency_cm-1": 56, "symmetry": "E2g", "allowed_in": "Raman", "gruneisen_parameter": 2.0, "slope_cm-1_per_GPa": 7.4, "kinetic_energy_and_motion": "Cs 61%, Br 32%"}, {"frequency_cm-1": 59, "symmetry": "E1u", "allowed_in": "infrared", "gruneisen_parameter": 1.9, "slope_cm-1_per_GPa": 7.2, "kinetic_energy_and_motion": "Br 83%, Cs 17%; bends In₂Br₉ groups"}, {"frequency_cm-1": 59, "symmetry": "E2u", "allowed_in": "neither Raman nor infrared", "gruneisen_parameter": 2.3, "slope_cm-1_per_GPa": 8.7, "kinetic_energy_and_motion": "Br 72%"}, {"frequency_cm-1": 69, "symmetry": "A2g", "allowed_in": "neither Raman nor infrared", "gruneisen_parameter": 1.2, "slope_cm-1_per_GPa": 5.4, "kinetic_energy_and_motion": "Br 100%; bends In₂Br₉ groups"}, {"frequency_cm-1": 70, "symmetry": "B1u", "allowed_in": "neither Raman nor infrared", "gruneisen_parameter": 1.3, "slope_cm-1_per_GPa": 6.0, "kinetic_energy_and_motion": "Br 100%; bends In₂Br₉ groups"}, {"frequency_cm-1": 76, "symmetry": "B2u", "allowed_in": "neither Raman nor infrared", "gruneisen_parameter": 0.6, "slope_cm-1_per_GPa": 3.1, "kinetic_energy_and_motion": "Br 66%, In 20%; bends In₂Br₉ groups"}, {"frequency_cm-1": 78, "symmetry": "E2u", "allowed_in": "neither Raman nor infrared", "gruneisen_parameter": 1.2, "slope_cm-1_per_GPa": 6.0, "kinetic_energy_and_motion": "Br 97%; bends In₂Br₉ groups"}, {"frequency_cm-1": 80, "symmetry": "A1g", "allowed_in": "Raman", "gruneisen_parameter": 1.6, "slope_cm-1_per_GPa": 8.0, "kinetic_energy_and_motion": "Br 82%, In 15%; bends In₂Br₉ groups"}, {"frequency_cm-1": 83, "symmetry": "E1g", "allowed_in": "Raman", "gruneisen_parameter": 1.6, "slope_cm-1_per_GPa": 8.6, "kinetic_energy_and_motion": "Br 94%; bends In₂Br₉ groups"}, {"frequency_cm-1": 84, "symmetry": "E1u", "allowed_in": "infrared", "gruneisen_parameter": 1.2, "slope_cm-1_per_GPa": 6.7, "kinetic_energy_and_motion": "Br 92%; bends In₂Br₉ groups"}, {"frequency_cm-1": 87, "symmetry": "E2g", "allowed_in": "Raman", "gruneisen_parameter": 1.5, "slope_cm-1_per_GPa": 8.3, "kinetic_energy_and_motion": "Br 93%; bends In₂Br₉ groups"}, {"frequency_cm-1": 94, "symmetry": "A2u", "allowed_in": "infrared", "gruneisen_parameter": 0.7, "slope_cm-1_per_GPa": 4.4, "kinetic_energy_and_motion": "Br 74%, In 21%; bends In₂Br₉ groups"}, {"frequency_cm-1": 102, "symmetry": "B1g", "allowed_in": "neither Raman nor infrared", "gruneisen_parameter": 0.9, "slope_cm-1_per_GPa": 6.0, "kinetic_energy_and_motion": "Br 88%; bends In₂Br₉ groups"}, {"frequency_cm-1": 102, "symmetry": "E2g", "allowed_in": "Raman", "gruneisen_parameter": 0.5, "slope_cm-1_per_GPa": 3.1, "kinetic_energy_and_motion": "Br 80%, In 17%; bends In₂Br₉ groups"}, {"frequency_cm-1": 103, "symmetry": "E1u", "allowed_in": "infrared", "gruneisen_parameter": 0.6, "slope_cm-1_per_GPa": 4.2, "kinetic_energy_and_motion": "Br 81%, In 17%; bends In₂Br₉ groups"}, {"frequency_cm-1": 105, "symmetry": "E1g", "allowed_in": "Raman", "gruneisen_parameter": 0.6, "slope_cm-1_per_GPa": 4.4, "kinetic_energy_and_motion": "Br 95%; bends In₂Br₉ groups"}, {"frequency_cm-1": 107, "symmetry": "E2u", "allowed_in": "neither Raman nor infrared", "gruneisen_parameter": 0.7, "slope_cm-1_per_GPa": 4.9, "kinetic_energy_and_motion": "Br 94%; bends In₂Br₉ groups"}, {"frequency_cm-1": 111, "symmetry": "A1g", "allowed_in": "Raman", "gruneisen_parameter": 0.4, "slope_cm-1_per_GPa": 2.8, "kinetic_energy_and_motion": "Br 66%, In 34%; bends In₂Br₉ groups"}, {"frequency_cm-1": 111, "symmetry": "B2u", "allowed_in": "neither Raman nor infrared", "gruneisen_parameter": 0.4, "slope_cm-1_per_GPa": 3.0, "kinetic_energy_and_motion": "Br 69%, In 29%; bends In₂Br₉ groups"}, {"frequency_cm-1": 112, "symmetry": "E2g", "allowed_in": "Raman", "gruneisen_parameter": 0.5, "slope_cm-1_per_GPa": 3.7, "kinetic_energy_and_motion": "Br 96%; stretches In–Br"}, {"frequency_cm-1": 112, "symmetry": "E1u", "allowed_in": "infrared", "gruneisen_parameter": 0.5, "slope_cm-1_per_GPa": 3.9, "kinetic_energy_and_motion": "Br 94%; stretches In–Br"}, {"frequency_cm-1": 137, "symmetry": "A2u", "allowed_in": "infrared", "gruneisen_parameter": 0.4, "slope_cm-1_per_GPa": 3.2, "kinetic_energy_and_motion": "Br 74%, In 26%; stretches In–Br"}, {"frequency_cm-1": 153, "symmetry": "B1g", "allowed_in": "neither Raman nor infrared", "gruneisen_parameter": 0.5, "slope_cm-1_per_GPa": 4.6, "kinetic_energy_and_motion": "Br 78%, In 20%; stretches In–Br"}, {"frequency_cm-1": 159, "symmetry": "B2u", "allowed_in": "neither Raman nor infrared", "gruneisen_parameter": 0.5, "slope_cm-1_per_GPa": 5.1, "kinetic_energy_and_motion": "Br 91%; stretches In–Br symmetrically"}, {"frequency_cm-1": 159, "symmetry": "A1g", "allowed_in": "Raman", "gruneisen_parameter": 0.5, "slope_cm-1_per_GPa": 5.3, "kinetic_energy_and_motion": "Br 90%; stretches In–Br symmetrically"}, {"frequency_cm-1": 197, "symmetry": "E1g", "allowed_in": "Raman", "gruneisen_parameter": 0.58, "slope_cm-1_per_GPa": 7.4, "kinetic_energy_and_motion": "Br 59%, In 41%; stretches In–Br antisymmetrically"}, {"frequency_cm-1": 197, "symmetry": "A2u", "allowed_in": "infrared", "gruneisen_parameter": 0.63, "slope_cm-1_per_GPa": 8.0, "kinetic_energy_and_motion": "Br 77%, In 23%; stretches In–Br symmetrically"}, {"frequency_cm-1": 201, "symmetry": "E2u", "allowed_in": "neither Raman nor infrared", "gruneisen_parameter": 0.63, "slope_cm-1_per_GPa": 8.2, "kinetic_energy_and_motion": "Br 60%, In 40%; stretches In–Br antisymmetrically"}, {"frequency_cm-1": 202, "symmetry": "E2g", "allowed_in": "Raman", "gruneisen_parameter": 0.52, "slope_cm-1_per_GPa": 6.9, "kinetic_energy_and_motion": "Br 51%, In 49%; stretches In–Br antisymmetrically"}, {"frequency_cm-1": 207, "symmetry": "E1u", "allowed_in": "infrared", "gruneisen_parameter": 0.58, "slope_cm-1_per_GPa": 7.8, "kinetic_energy_and_motion": "Br 51%, In 49%; stretches In–Br antisymmetrically"}, {"frequency_cm-1": 211, "symmetry": "B1g", "allowed_in": "neither Raman nor infrared", "gruneisen_parameter": 0.61, "slope_cm-1_per_GPa": 8.3, "kinetic_energy_and_motion": "Br 65%, In 35%; stretches In–Br"}, {"frequency_cm-1": 213, "symmetry": "B2u", "allowed_in": "neither Raman nor infrared", "gruneisen_parameter": 0.53, "slope_cm-1_per_GPa": 7.3, "kinetic_energy_and_motion": "Br 58%, In 42%; stretches In–Br symmetrically"}, {"frequency_cm-1": 215, "symmetry": "A1g", "allowed_in": "Raman", "gruneisen_parameter": 0.59, "slope_cm-1_per_GPa": 8.3, "kinetic_energy_and_motion": "Br 60%, In 39%; stretches In–Br symmetrically"}], "bulk_modulus_GPa": 15, "percent_change_of_axes_for_1_percent_of_volume": {"a": 0.32, "c": 0.37}}, "structure": {"cell": {"a": 7.658, "c": 19.155}, "sites": [["Cs", "2b", 0, 0, 0.25], ["Cs", "4f", "1/3", "2/3", 0.0768], ["In", "4f", "1/3", "2/3", 0.6528], ["Br", "6h", 0.5073, 0.0146, 0.25], ["Br", "12k", 0.1645, 0.329, 0.5853]], "relaxed_in": "r²SCAN+rVV10", "starting_structure": "a calculated one from the Materials Cloud three-dimensional crystals database, as copied in the data set Massive Atomic Diversity"}, "ground_state": {"method": "r²SCAN+rVV10", "program": "dft", "energy_above_hull_meV_per_atom": 0, "magnetic_order": "none"}, "notes_on_the_results": {"notes": ["The lowest frequency is too near zero to tell whether the crystal would distort, since for such a vibration a real one under 20 cm⁻¹ can't be told from an imaginary one.", "A separate calculation of its harmonic spectrum, by frozen waves, found no imaginary mode at its own wavevectors."]}, "run_times": {"this_property": ["r²SCAN+rVV10 relaxation in a fixed cell, 5 runs (28 atoms, 50 k-points): from 10 s (1 step) to 30 s (5 steps) on 16 vCPUs (AMD EPYC), summing to 93 s.", "r²SCAN+rVV10 finite-difference Γ-point phonons with their ground state, 3 runs (28 atoms, 32 k-points): 1.9 to 2.8 min each on 16 vCPUs (Intel Xeon), summing to 6.7 min.", "Together these used 2.2 vCPU-hours."]}}